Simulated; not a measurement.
{"formula": "C10H8O2", "space_group": "P-1", "property": "band gap", "method": {"name": "HSE06, without phonons or spin–orbit coupling, but for the values that name the coupling", "program": "dft", "known_error": "In our tests on crystals of molecules or rare-gas atoms, HSE06's gap was 2 to 4.6 eV narrower than our G₀W₀'s and 3.8 narrower than one measured band gap, though 0.3 above one edge of absorption."}, "notes": ["HSE06's band edges were sought on its k-mesh, at points where the ground state's bands lie at or near their edges, and where its own levels pointed to a narrower gap. So a place that symmetry doesn't fix is usually taken from those bands, and is only rough.", "Coordinates of k are in the reciprocal axes of the conventional cell."], "values": {"band_gap_eV": 4.89, "gap_type": "indirect", "valence_top_at": "zone-boundary point k = (0.5, 0.5, 0)", "conduction_bottom_at": "zone-boundary point k = (0, 0, 0.5)", "least_direct_gap_eV": 5.1, "least_direct_gap_at": "near k = (0.33, 0, −0.17)", "band_gap_with_spin_orbit_eV": 4.89}, "structure": {"cell": {"a": 6.291, "b": 6.433, "c": 8.75, "alpha": 81.59, "beta": 78, "gamma": 84.79}, "sites": [["C", "2i", 0.0081, 0.4363, 0.1625], ["C", "2i", 0.1493, 0.3138, 0.0364], ["C", "2i", 0.1584, 0.6137, 0.1411], ["C", "2i", 0.2088, 0.4865, 0.897], ["C", "2i", 0.2081, 0.155, 0.5416], ["C", "2i", 0.2713, 0.6421, 0.992], ["C", "2i", 0.2606, 0.0642, 0.6785], ["C", "2i", 0.4114, 0.1844, 0.4151], ["C", "2i", 0.435, 0.7943, 0.4742], ["C", "2i", 0.4947, 0.9749, 0.341], ["H", "2i", 0.0266, 0.6531, 0.7205], ["H", "2i", 0.0454, 0.2063, 0.5236], ["H", "2i", 0.1743, 0.6991, 0.2354], ["H", "2i", 0.1477, 0.029, 0.7892], ["H", "2i", 0.3349, 0.4362, 0.8017], ["H", "2i", 0.3906, 0.7583, 0.9467], ["H", "2i", 0.4041, 0.3192, 0.3247], ["H", "2i", 0.4266, 0.9675, 0.2373], ["O", "2i", 0.2184, 0.1326, 0.0503], ["O", "2i", 0.3105, 0.6596, 0.4826]], "relaxed_in": "r²SCAN+rVV10", "starting_structure": "a measured one from the Crystallography Open Database"}, "ground_state": {"method": "r²SCAN+rVV10", "program": "dft", "energy_above_hull_meV_per_atom": 319, "band_gap_eV": 3.78, "magnetic_order": "none"}, "notes_on_the_results": {"notes": ["Spin–orbit coupling doesn't change the gap in r²SCAN on this structure, and so is taken not to change HSE06's.", "The remaining notes are on the crystal's structure and ground state.", "Its volume ends 8% smaller than in the measured structure from which it began. The calculation leaves out thermal and zero-point expansion."]}, "run_times": {"this_property": ["HSE06 single point with band energies (40 atoms, 18 k-points, bands at 7 k-points): 21 s on 16 vCPUs (AMD EPYC).", "r²SCAN single point, 2 runs (40 atoms): 7 s (32 k-points) and 13 s (120 k-points) on 16 vCPUs (AMD EPYC).", "r²SCAN single point with band energies, 2 runs (40 atoms, 32 k-points): 7 s (bands at 31 k-points) and 16 s (bands at 134 k-points) on 16 vCPUs (AMD EPYC).", "r²SCAN+SOC single point with band energies (40 atoms, 32 k-points, with a search for the band edges over many further k-points): 16 s on 16 vCPUs (AMD EPYC).", "Together these used 21 vCPU-minutes.", "Of these, the runs added for a study of the band edges with spin–orbit coupling (methods run: r²SCAN, r²SCAN+SOC) used 16 vCPU-minutes.", "A calculation may also rest on runs that weren't added for it."]}}